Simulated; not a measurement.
{"formula": "C11H15N3O3", "space_group": "P2_1", "property": "electric field gradients and quadrupole couplings", "method": {"name": "r²SCAN+rVV10", "program": "dft", "known_error": "In our tests on 74 crystals, 83 quadrupole couplings of various elements lay typically 10% from the measured ones, and within 25% four times in five, though small ones can be far off."}, "notes": ["The gradients are for atoms at rest. Vzz is the tensor's principal value of largest size. A coupling is the size of eQVzz/h, for the isotope's tabulated quadrupole moment Q (Stone, IAEA, INDC(NDS)-0833, 2021). A site's number counts its element's sites in the structure's order.", "Our tests had no ²H, and no ¹⁴N in a molecule. Where water or a CH₃, NH₃ or NH₄ group turns, a measured coupling is an average, and can be far smaller.", "The remaining notes are on the crystal's structure and ground state.", "In a crystal of molecules, the gap in r²SCAN+rVV10 was typically 35 to 45% narrower than by G₀W₀ in our tests."], "caution": "Some of these results are doubtful; see the notes after them.", "values": {"sites": {"C1": {"Vzz_1e21_V_per_m2": 3.6, "asymmetry": 0.3}, "C2": {"Vzz_1e21_V_per_m2": 2.68, "asymmetry": 0.54}, "C3": {"Vzz_1e21_V_per_m2": 2.9, "asymmetry": 0.35}, "C4": {"Vzz_1e21_V_per_m2": 2.72, "asymmetry": 0.34}, "C5": {"Vzz_1e21_V_per_m2": 2.07, "asymmetry": 0.46}, "C6": {"Vzz_1e21_V_per_m2": 3.24, "asymmetry": 0.29}, "C7": {"Vzz_1e21_V_per_m2": 3.42, "asymmetry": 0.13}, "C8": {"Vzz_1e21_V_per_m2": 1.49, "asymmetry": 0.42}, "C9": {"Vzz_1e21_V_per_m2": 2.72, "asymmetry": 0.97}, "C10": {"Vzz_1e21_V_per_m2": 3.35, "asymmetry": 0.19}, "C11": {"Vzz_1e21_V_per_m2": 3.24, "asymmetry": 0.19}, "H1": {"Vzz_1e21_V_per_m2": 2.87, "asymmetry": 0.03, "isotope": "2H", "quadrupole_coupling_size_MHz": 0.198, "highest_NQR_line_MHz": 0.15}, "H2": {"Vzz_1e21_V_per_m2": 2.68, "asymmetry": 0.06, "isotope": "2H", "quadrupole_coupling_size_MHz": 0.185, "highest_NQR_line_MHz": 0.141}, "H3": {"Vzz_1e21_V_per_m2": 2.83, "asymmetry": 0.08, "isotope": "2H", "quadrupole_coupling_size_MHz": 0.196, "highest_NQR_line_MHz": 0.151}, "H4": {"Vzz_1e21_V_per_m2": 2.76, "asymmetry": 0.04, "isotope": "2H", "quadrupole_coupling_size_MHz": 0.191, "highest_NQR_line_MHz": 0.145}, "H5": {"Vzz_1e21_V_per_m2": 2.81, "asymmetry": 0.08, "isotope": "2H", "quadrupole_coupling_size_MHz": 0.194, "highest_NQR_line_MHz": 0.15}, "H6": {"Vzz_1e21_V_per_m2": 2.66, "asymmetry": 0.07, "isotope": "2H", "quadrupole_coupling_size_MHz": 0.184, "highest_NQR_line_MHz": 0.141}, "H7": {"Vzz_1e21_V_per_m2": 2.65, "asymmetry": 0.08, "isotope": "2H", "quadrupole_coupling_size_MHz": 0.183, "highest_NQR_line_MHz": 0.141}, "H8": {"Vzz_1e21_V_per_m2": 2.71, "asymmetry": 0.06, "isotope": "2H", "quadrupole_coupling_size_MHz": 0.187, "highest_NQR_line_MHz": 0.143}, "H9": {"Vzz_1e21_V_per_m2": 2.62, "asymmetry": 0.08, "isotope": "2H", "quadrupole_coupling_size_MHz": 0.181, "highest_NQR_line_MHz": 0.139}, "H10": {"Vzz_1e21_V_per_m2": 2.67, "asymmetry": 0.07, "isotope": "2H", "quadrupole_coupling_size_MHz": 0.184, "highest_NQR_line_MHz": 0.141}, "H11": {"Vzz_1e21_V_per_m2": 2.89, "asymmetry": 0.12, "isotope": "2H", "quadrupole_coupling_size_MHz": 0.2, "highest_NQR_line_MHz": 0.155}, "H12": {"Vzz_1e21_V_per_m2": 2.7, "asymmetry": 0.06, "isotope": "2H", "quadrupole_coupling_size_MHz": 0.186, "highest_NQR_line_MHz": 0.143}, "H13": {"Vzz_1e21_V_per_m2": 2.74, "asymmetry": 0.09, "isotope": "2H", "quadrupole_coupling_size_MHz": 0.189, "highest_NQR_line_MHz": 0.146}, "H14": {"Vzz_1e21_V_per_m2": 2.73, "asymmetry": 0.06, "isotope": "2H", "quadrupole_coupling_size_MHz": 0.189, "highest_NQR_line_MHz": 0.145}, "H15": {"Vzz_1e21_V_per_m2": 2.67, "asymmetry": 0.07, "isotope": "2H", "quadrupole_coupling_size_MHz": 0.184, "highest_NQR_line_MHz": 0.141}, "O1": {"Vzz_1e21_V_per_m2": -13.3, "asymmetry": 0.5, "isotope": "17O", "quadrupole_coupling_size_MHz": 8.23, "highest_NQR_line_MHz": 2.36}, "O2": {"Vzz_1e21_V_per_m2": -21.2, "asymmetry": 0.84, "isotope": "17O", "quadrupole_coupling_size_MHz": 13.1, "highest_NQR_line_MHz": 3.56}, "O3": {"Vzz_1e21_V_per_m2": -21.2, "asymmetry": 0.88, "isotope": "17O", "quadrupole_coupling_size_MHz": 13.1, "highest_NQR_line_MHz": 3.54}, "N1": {"Vzz_1e21_V_per_m2": -8.27, "asymmetry": 0.02, "Vzz_axis": "at 87° to its shortest bond (to C)", "isotope": "14N", "quadrupole_coupling_size_MHz": 4.09, "highest_NQR_line_MHz": 3.08}, "N2": {"Vzz_1e21_V_per_m2": -2.03, "asymmetry": 0.72, "Vzz_axis": "at 60° to its shortest bond (to O)", "isotope": "14N", "quadrupole_coupling_size_MHz": 1.0, "highest_NQR_line_MHz": 0.931}, "N3": {"Vzz_1e21_V_per_m2": -8.89, "asymmetry": 0.04, "Vzz_axis": "at 86° to its shortest bond (to C)", "isotope": "14N", "quadrupole_coupling_size_MHz": 4.4, "highest_NQR_line_MHz": 3.34}}}, "structure": {"cell": {"a": 7.731, "b": 7.178, "c": 10.262, "beta": 104.8}, "sites": [["C", "2a", 0.0056, -0.0066, 0.0122], ["C", "2a", 0.0258, 0.0634, 0.1427], ["C", "2a", 0.1133, 0.7462, 0.6921], ["C", "2a", 0.1218, 0.6423, 0.8211], ["C", "2a", 0.156, 0.5, 0.0817], ["C", "2a", 0.1897, 0.7608, 0.4784], ["C", "2a", 0.2358, 0.4667, 0.6056], ["C", "2a", 0.2853, 0.6457, 0.9148], ["C", "2a", 0.3086, 0.5733, 0.047], ["C", "2a", 0.377, 0.1606, 0.8969], ["C", "2a", 0.4889, 0.5153, 0.2749], ["H", "2a", 0.1207, 0.9353, 0.9855], ["H", "2a", 0.1192, 0.6866, 0.3873], ["H", "2a", 0.1632, 0.4498, 0.1823], ["H", "2a", 0.1346, 0.8995, 0.4803], ["H", "2a", 0.1852, 0.3903, 0.6796], ["H", "2a", 0.1866, 0.4002, 0.5076], ["H", "2a", 0.2556, 0.1173, 0.8236], ["H", "2a", 0.3313, 0.7734, 0.4798], ["H", "2a", 0.3822, 0.4635, 0.6352], ["H", "2a", 0.3661, 0.1177, 0.9965], ["H", "2a", 0.3975, 0.7071, 0.8854], ["H", "2a", 0.3899, 0.3123, 0.8952], ["H", "2a", 0.3715, 0.0291, 0.6704], ["H", "2a", 0.4075, 0.6035, 0.3226], ["H", "2a", 0.4479, 0.3704, 0.2815], ["O", "2a", 0.0684, 0.912, 0.6864], ["O", "2a", 0.2214, 0.1379, 0.3447], ["O", "2a", 0.324, 0.9857, 0.1973], ["N", "2a", 0.1715, 0.6582, 0.5959], ["N", "2a", 0.1989, 0.0613, 0.2333], ["N", "2a", 0.4708, 0.5711, 0.1357]], "relaxed_in": "r²SCAN+rVV10", "starting_structure": "a measured one from the Crystallography Open Database"}, "ground_state": {"method": "r²SCAN+rVV10", "program": "dft", "energy_above_hull_meV_per_atom": 278, "magnetic_order": "none"}, "notes_on_the_results": {"notes": ["By Löwdin's projections, N1's p orbital along the axis of Vzz holds 1.56 electrons, and the two across it 1.18 each on average; N2's p orbital along the axis of Vzz holds 1.12 electrons, and the two across it 1.08 each on average; N3's p orbital along the axis of Vzz holds 1.57 electrons, and the two across it 1.17 each on average. These counts move charge from anions to cations, so they compare only between sites with like neighbours, and to about 0.03 electron. In our tests such counts followed large changes of a gradient, but not always those of about 10%.", "Where the asymmetry is near 1, Vzz's sign and axis say little.", "The remaining notes are on the crystal's structure and ground state.", "Its volume ends 6% smaller than in the measured structure from which it began. The calculation leaves out thermal and zero-point expansion."]}, "run_times": {"this_property": ["r²SCAN+rVV10 single point with electric field gradients (64 atoms, 72 k-points): 28 s on 16 vCPUs (AMD EPYC).", "r²SCAN+rVV10 single point (64 atoms, 72 k-points): 48 s on 16 vCPUs (AMD EPYC).", "Together these used 20 vCPU-minutes."]}}